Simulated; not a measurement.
{"material": "amorphous SiO₂/largely crystalline HfO₂ with an oxide layer of 50% Tl and 50% Y", "family": "dipole layers between amorphous silica and largely crystalline hafnia", "design": {"dopant": "Y", "codopant": "Tl", "share": 50}, "added_cations_1e14_per_cm2": {"Tl": 3.63, "Y": 3.63}, "method": "Learned potentials made this structure. NEP89 quenched the two films, and PET-MAD relaxed them, and then, with every mass set to 25 u, melted the middle of the stack at 5000 K, held it at 3200 K for 4.5 ps, cooled it to 1400 K in 9 ps and then to 100 K, and relaxed it. r²SCAN at 500 eV (PAW, Γ point, dipole correction) then relaxed it for up to 12 steps, towards 0.12 eV/Å. Atoms tagged 0 stayed where the potentials put them, and those tagged 2 moved as one body. The undoped stacks' and crystalline oxides' values were calculated beforehand in the DFT code, with the same PAW files. A threshold shift is the vacuum step of a blank, which is the same stack with a layer of HfO₂, less this stack's.", "check_against_measurements": "This method missed its check: for six elements, differences between mean shifts were 0.32 V off, where 0.25 was allowed and predicting no change gives 0.44. That supports a large change's direction, and not its size. The other quantities are unchecked. No measured shift was compared for Tl. Measured with Y alone, in other stacks: −0.14 V for 0.1 nm of its oxide, and −0.22 V for 0.7 nm (Zheng et al., IEEE Transactions on Electron Devices, 2022).", "limits": "There is no silicon channel, gate metal or fixed charge, and the layer was put at the interface by hand. The potentials have no explicit long-range electrostatics. PET-MAD's energies favour large dipoles more than r²SCAN's do, so it probably exaggerates differences between layers. The slab's free faces can set its gap. The melt's height is fixed by an assumed volume for each oxide, which the added thickness mostly repeats.", "note": "This is one small glass. Its step scatters from glass to glass by 0.6 to 1.2 V, depending on the layer, so only the mean of many is a prediction. A state's shares are as the DFT code divides it among the atoms, and another division would give other shares.", "zero_of_the_shifts": "The blank only adds HfO₂ to HfO₂, which should shift nothing, yet its vacuum step lies 0.26 ± 0.05 V from that of the stack with no layer, for an unknown cause. So the zero of these shifts is unsure by about that much, and those from the blank were mostly more negative than the measured ones.", "threshold_shift_of_all_cells_V": {"mean": -0.823, "standard_error": 0.08, "cells": 124, "mean_from_the_stack_with_no_layer": -0.56}, "r2SCAN": {"vacuum_step_hafnia_less_silica_eV": -1.049, "slab_gap_eV": 3.105, "highest_filled_state_shares": {"Si": 0.03, "O": 0.72, "Hf": 0.0, "Y": 0.02, "Tl": 0.23}, "lowest_empty_state_shares": {"Si": 0.01, "O": 0.35, "Hf": 0.11, "Y": 0.08, "Tl": 0.45}, "threshold_shift_V": -0.926, "largest_force_left_eV_per_angstrom": 0.119, "dopants": {"Tl": {"effective_coordination_number": 4.45, "oxygen_bond_angstrom": 2.713, "share_of_its_oxygens_on_Si": 0.63, "share_of_its_oxygens_on_Hf": 0.42}, "Y": {"effective_coordination_number": 5.12, "oxygen_bond_angstrom": 2.225, "share_of_its_oxygens_on_Si": 0.48, "share_of_its_oxygens_on_Hf": 0.7}}, "Si_O_Si_bridges": 42, "oxygens_on_one_Si": 12, "O_O_bonds": 0}, "structure_from_the_learned_potentials": {"cell_angstrom": [10.5, 10.5, 29.0], "elements": "Si Si O O O Si O Si Si O O Si O O Si O O O O O O Si O O Si Si Si Si O O O Si O O O O Si O Si O O O O O Si O O O Si O O Si O Si O O Si O O O Si O Si O O O O O Si O Si O O O O Hf O Hf O Hf O O Hf O Hf Hf O O Hf O O O Hf O Hf O Hf O O O Hf O Hf O Hf Hf O Hf O O O O O O O O O O O O Hf O O O O Hf Hf O O Hf O O O Hf Hf Hf O Hf O O Hf O O O O O Y O Y Tl O O Tl O O Y Y Tl Tl O", "tags": "0110110001000111101101101011110110011101111111001001001110100000110001002121111122221222211212122111112211122121112121212212121212222122211122111111111111111111", "positions_angstrom": [[5.265, 9.789, 6.17], [7.555, 5.753, 9.216], [1.928, 7.184, 12.631], [4.364, 3.748, 6.575], [8.598, 5.233, 10.341], [1.418, 5.61, 12.568], [2.082, 4.79, 7.226], [4.171, 7.804, 8.184], [0.012, 1.104, 6.897], [4.281, 7.951, 9.795], [4.382, 6.175, 7.903], [0.307, 8.926, 5.906], [2.952, 1.602, 7.38], [8.116, 0.34, 16.145], [9.585, 9.214, 11.043], [5.352, 9.732, 16.341], [6.098, 8.255, 11.974], [5.263, 8.869, 7.548], [9.929, 2.948, 10.899], [8.71, 8.588, 12.251], [6.665, 4.502, 8.696], [3.785, 0.294, 11.217], [1.789, 2.932, 9.102], [0.81, 10.486, 6.009], [7.276, 8.556, 13.028], [8.231, 9.89, 6.143], [1.742, 8.764, 12.336], [5.377, 7.334, 10.868], [2.74, 4.65, 12.404], [0.724, 1.348, 12.606], [0.596, 0.721, 8.395], [5.432, 3.581, 14.543], [6.225, 7.4, 16.952], [3.448, 6.298, 5.534], [4.139, 8.991, 5.244], [6.564, 6.804, 9.918], [1.06, 0.617, 14.064], [6.781, 2.672, 10.686], [2.056, 1.378, 8.713], [3.972, 1.415, 12.352], [9.156, 8.438, 9.697], [9.344, 0.333, 11.017], [4.687, 6.206, 11.78], [5.221, 3.842, 12.927], [10.022, 4.462, 10.318], [2.39, 0.884, 14.903], [1.498, 8.148, 5.115], [10.365, 4.466, 8.702], [9.788, 1.674, 11.889], [6.758, 9.815, 5.484], [2.825, 8.132, 7.325], [5.858, 3.432, 9.643], [8.307, 6.558, 7.995], [2.994, 7.885, 5.718], [3.119, 9.446, 11.903], [2.825, 0.615, 9.896], [4.26, 4.65, 11.871], [8.932, 0.849, 6.534], [0.651, 8.924, 11.165], [9.318, 9.075, 5.217], [3.603, 5.219, 6.795], [0.397, 2.699, 6.787], [4.455, 2.186, 7.182], [5.073, 0.924, 6.345], [4.546, 4.059, 10.388], [0.545, 5.345, 11.209], [5.297, 2.321, 8.581], [10.45, 8.149, 7.324], [1.056, 3.74, 7.896], [5.327, 0.043, 10.791], [9.045, 8.014, 8.154], [8.076, 9.159, 7.576], [1.982, 5.72, 23.825], [7.171, 4.843, 18.121], [8.977, 5.72, 23.822], [5.266, 8.729, 18.265], [5.605, 7.179, 19.696], [3.838, 5.898, 19.657], [8.772, 7.082, 19.562], [7.216, 0.692, 19.646], [8.97, 2.911, 23.881], [1.976, 0.47, 23.831], [0.228, 1.762, 23.459], [0.232, 0.508, 21.876], [8.691, 3.458, 18.215], [8.984, 9.599, 22.362], [8.982, 0.472, 23.833], [0.228, 3.235, 22.073], [3.729, 7.01, 23.458], [7.265, 9.564, 18.271], [4.183, 4.865, 18.046], [5.479, 8.16, 23.885], [7.164, 5.974, 19.848], [5.475, 0.47, 23.818], [1.941, 8.9, 18.502], [7.237, 0.503, 21.875], [1.98, 4.348, 22.354], [8.866, 4.572, 20.213], [3.438, 7.513, 18.461], [5.51, 1.945, 20.102], [7.182, 9.164, 15.829], [5.43, 9.891, 20.048], [8.975, 4.346, 22.356], [7.215, 5.756, 21.876], [9.209, 8.722, 18.464], [3.743, 0.913, 19.719], [8.952, 1.931, 19.486], [5.472, 4.35, 22.358], [1.982, 2.912, 23.882], [6.986, 2.143, 18.031], [1.979, 8.162, 23.884], [10.38, 4.554, 18.103], [1.988, 5.147, 20.126], [2.152, 1.988, 19.894], [7.234, 8.481, 22.073], [8.933, 9.896, 20.201], [5.475, 5.718, 23.836], [4.12, 3.232, 15.371], [3.717, 0.501, 21.87], [8.731, 3.492, 16.165], [5.48, 9.592, 22.355], [5.472, 2.91, 23.882], [3.544, 10.074, 18.06], [3.73, 8.477, 22.065], [8.8, 7.964, 16.637], [3.724, 1.761, 23.452], [8.472, 1.857, 15.034], [3.726, 3.224, 22.057], [5.484, 4.611, 20.248], [7.229, 7.01, 23.46], [0.232, 8.481, 22.063], [0.234, 5.758, 21.871], [7.222, 3.23, 22.063], [0.102, 5.724, 19.66], [0.232, 7.014, 23.454], [1.981, 9.598, 22.356], [3.734, 5.754, 21.874], [5.438, 3.319, 18.568], [2.041, 9.755, 20.232], [4.089, 2.038, 17.956], [7.225, 1.764, 23.454], [8.984, 8.16, 23.885], [0.652, 5.359, 13.953], [6.161, 4.872, 15.153], [8.578, 1.919, 12.956], [10.338, 1.144, 14.97], [0.332, 0.968, 19.788], [0.288, 9.992, 18.061], [6.159, 1.437, 12.366], [1.451, 3.606, 15.713], [0.558, 7.439, 18.688], [1.104, 9.483, 13.68], [7.095, 0.498, 9.199], [6.958, 9.976, 13.773], [6.343, 2.2, 14.597], [4.17, 1.082, 15.999], [7.661, 6.004, 16.07], [0.819, 7.339, 15.379], [4.077, 6.166, 15.909], [7.397, 7.586, 14.343]]}, "structure_after_r2SCAN": {"cell_angstrom": [10.5, 10.5, 29.0], "elements": "Si Si O O O Si O Si Si O O Si O O Si O O O O O O Si O O Si Si Si Si O O O Si O O O O Si O Si O O O O O Si O O O Si O O Si O Si O O Si O O O Si O Si O O O O O Si O Si O O O O Hf O Hf O Hf O O Hf O Hf Hf O O Hf O O O Hf O Hf O Hf O O O Hf O Hf O Hf Hf O Hf O O O O O O O O O O O O Hf O O O O Hf Hf O O Hf O O O Hf Hf Hf O Hf O O Hf O O O O O Y O Y Tl O O Tl O O Y Y Tl Tl O", "tags": "0110110001000111101101101011110110011101111111001001001110100000110001002121111122221222211212122111112211122121112121212212121212222122211122111111111111111111", "positions_angstrom": [[5.265, 9.789, 6.17], [7.527, 5.775, 9.201], [1.796, 7.253, 12.673], [4.364, 3.748, 6.575], [8.561, 5.282, 10.337], [1.359, 5.653, 12.544], [2.082, 4.79, 7.226], [4.171, 7.804, 8.184], [0.012, 1.104, 6.897], [4.236, 8.0, 9.785], [4.382, 6.175, 7.903], [0.307, 8.926, 5.906], [2.952, 1.602, 7.38], [7.912, 0.571, 16.092], [9.541, 9.288, 11.012], [5.085, 10.018, 16.167], [6.076, 8.341, 11.885], [5.263, 8.869, 7.548], [9.869, 3.001, 10.858], [8.664, 8.712, 12.248], [6.665, 4.502, 8.696], [3.71, 0.343, 11.259], [1.795, 2.933, 9.098], [0.81, 10.486, 6.009], [7.2, 8.72, 12.957], [8.231, 9.89, 6.143], [1.659, 8.844, 12.38], [5.353, 7.387, 10.825], [2.697, 4.742, 12.318], [0.591, 1.383, 12.551], [0.596, 0.721, 8.395], [5.353, 3.812, 14.462], [5.956, 7.718, 16.843], [3.448, 6.298, 5.534], [4.139, 8.991, 5.244], [6.516, 6.835, 9.858], [0.91, 0.725, 14.031], [6.746, 2.707, 10.676], [2.056, 1.378, 8.713], [3.85, 1.512, 12.351], [9.154, 8.438, 9.7], [9.247, 0.399, 10.941], [4.66, 6.275, 11.744], [5.172, 3.924, 12.827], [9.984, 4.511, 10.298], [2.229, 1.093, 14.833], [1.498, 8.148, 5.115], [10.365, 4.466, 8.702], [9.669, 1.734, 11.832], [6.758, 9.815, 5.484], [2.825, 8.132, 7.325], [5.832, 3.455, 9.625], [8.307, 6.558, 7.995], [2.994, 7.885, 5.718], [3.057, 9.5, 11.974], [2.794, 0.61, 9.905], [4.208, 4.729, 11.786], [8.932, 0.849, 6.534], [0.606, 9.034, 11.182], [9.318, 9.075, 5.217], [3.603, 5.219, 6.795], [0.397, 2.699, 6.787], [4.455, 2.186, 7.182], [5.073, 0.924, 6.345], [4.508, 4.119, 10.314], [0.489, 5.414, 11.186], [5.297, 2.321, 8.581], [10.45, 8.149, 7.324], [1.056, 3.74, 7.896], [5.256, 0.112, 10.851], [9.045, 8.014, 8.154], [8.076, 9.159, 7.576], [1.614, 6.182, 23.658], [6.819, 5.195, 17.972], [8.609, 6.182, 23.654], [4.941, 9.097, 18.115], [5.236, 7.58, 19.539], [3.464, 6.304, 19.464], [8.403, 7.509, 19.428], [6.859, 1.095, 19.49], [8.602, 3.373, 23.714], [1.608, 0.932, 23.664], [-0.14, 2.224, 23.292], [-0.136, 0.97, 21.708], [8.358, 3.845, 18.092], [8.616, 10.061, 22.194], [8.614, 0.934, 23.665], [-0.14, 3.697, 21.905], [3.361, 7.472, 23.29], [6.914, 9.922, 18.154], [3.822, 5.247, 17.874], [5.111, 8.622, 23.717], [6.8, 6.384, 19.677], [5.107, 0.932, 23.65], [1.622, 9.356, 18.312], [6.869, 0.965, 21.707], [1.612, 4.81, 22.186], [8.512, 4.996, 20.055], [3.078, 7.912, 18.268], [5.158, 2.373, 19.96], [6.926, 9.434, 15.719], [5.073, 10.31, 19.893], [8.607, 4.808, 22.188], [6.847, 6.218, 21.708], [8.897, 9.146, 18.334], [3.395, 1.331, 19.554], [8.61, 2.347, 19.364], [5.104, 4.812, 22.19], [1.614, 3.374, 23.714], [6.642, 2.511, 17.887], [1.611, 8.624, 23.716], [9.91, 5.161, 17.863], [1.609, 5.575, 19.945], [1.803, 2.414, 19.697], [6.866, 8.943, 21.905], [8.593, 10.337, 20.044], [5.107, 6.18, 23.668], [4.004, 3.541, 15.262], [3.349, 0.963, 21.702], [8.553, 3.686, 16.082], [5.112, 10.054, 22.187], [5.104, 3.372, 23.714], [3.258, 10.476, 17.879], [3.362, 8.939, 21.897], [8.534, 8.3, 16.558], [3.356, 2.223, 23.284], [8.354, 2.047, 14.971], [3.358, 3.686, 21.889], [5.118, 5.037, 20.078], [6.861, 7.472, 23.292], [-0.136, 8.943, 21.895], [-0.134, 6.22, 21.703], [6.854, 3.692, 21.895], [-0.276, 6.19, 19.504], [-0.136, 7.476, 23.286], [1.613, 10.06, 22.188], [3.366, 6.216, 21.706], [5.099, 3.717, 18.412], [1.714, 10.196, 20.048], [3.76, 2.431, 17.802], [6.857, 2.226, 23.286], [8.616, 8.622, 23.717], [0.613, 5.315, 13.919], [6.053, 5.146, 14.993], [8.468, 2.011, 12.894], [10.189, 1.263, 14.931], [-0.005, 1.38, 19.616], [-0.033, 10.428, 17.89], [6.046, 1.573, 12.373], [1.282, 3.718, 15.826], [0.227, 7.931, 18.633], [1.008, 9.574, 13.716], [6.992, 0.449, 9.223], [6.831, 10.158, 13.645], [6.234, 2.417, 14.57], [3.986, 1.39, 15.897], [7.46, 6.329, 16.014], [0.553, 7.328, 15.323], [3.885, 6.443, 15.677], [7.248, 7.794, 14.289]]}, "run_times": ["melt and quench of 2 cells with the learned potential PET-MAD, 64 runs (160 atoms): 2,143 to 5,660 s each on 4 vCPUs (AMD EPYC, Intel Xeon).", "r²SCAN relaxation, 124 runs (160 atoms): 97 to 1,588 s each on 16 vCPUs (AMD EPYC, Intel Xeon).", "HSE06 single point, 4 runs (160 atoms): 531 to 1,010 s each on 16 vCPUs (AMD EPYC, Intel Xeon)."]}